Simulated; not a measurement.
{"formula": "CsFe2SnCl8", "space_group": "C2/m", "property": "relaxed structure and formation energy", "method": {"name": "r²SCAN+U+rVV10 (U = 2.5 eV on Fe)", "program": "dft", "known_error": "On oxides and halides with a U in our tests, it missed measured formation enthalpies by 0.03 eV per atom and volumes by 2% on average. Its competing phases and elements may have used any of our builds. Put on one zero, their energies agreed within 0.13 meV per atom in nine of ten, but about one magnetic run in fifty ended in another state."}, "notes": ["A learned potential took the relaxation's first steps, and DFT finished it. No distortion of lower symmetry was looked for, except any that an order of spins or orbitals brings, so the crystal may be unstable against one.", "The values with spin–orbit coupling rest on a further run, with no atom moved and the spins started along c. All the others leave it out.", "The hull is built from a list of measured and predicted phases of these elements, in the same method. Most of those were relaxed by a learned potential and then loosely by DFT, which in a few left the potential's cell as it was.", "The energies of the metals with a U, and of O₂, F₂ and Cl₂, each have a shift that is fitted to measured formation enthalpies.", "The states at the Fermi level are averaged over about 0.1 eV.", "A label such as Cl1 counts that element's sites, in the structure's order.", "The formation energy is relative to bcc Cs, Fe's fitted energy, grey Sn and Cl₂'s fitted energy.", "Our list of phases has no other structure of this formula, so none was compared.", "r²SCAN+U+rVV10 can choose the wrong magnetic order, or give one to a crystal that really has none."], "caution": "Some of these results are doubtful; see the notes after them.", "structure": {"cell": {"a": 12.536, "b": 6.973, "c": 8.562, "beta": 111.39}, "sites": [["Cs", "2a", 0, 0, 0], ["Fe", "4i", 0.2186, 0, 0.6783], ["Sn", "2d", 0, 0.5, 0.5], ["Cl", "4i", 0.1594, 0, 0.4017], ["Cl", "4i", 0.4118, 0, 0.7757], ["Cl", "8j", 0.1456, 0.2568, 0.7673]], "relaxed_in": "r²SCAN+U+rVV10 (U = 2.5 eV on Fe)", "before_relaxation": {"source": "a calculated one from the Alexandria database", "space_group": "C2/m", "cell": {"a": 12.87, "b": 7.348, "c": 8.731, "beta": 108.27}, "sites": [["Cs", "2a", 0, 0, 0], ["Fe", "4i", 0.2055, 0, 0.6545], ["Sn", "2d", 0, 0.5, 0.5], ["Cl", "4i", 0.1571, 0, 0.3906], ["Cl", "4i", 0.3908, 0, 0.7505], ["Cl", "8j", 0.1336, 0.2473, 0.741]]}}, "values": {"formation_energy_eV_per_atom": -1.266, "energy_above_hull_meV_per_atom": 163, "band_gap_eV": 0.0, "states_at_fermi_level_per_eV_per_atom": 0.67, "unenhanced_sommerfeld_coefficient_mJ_per_K2_per_mol_of_atoms": 1.57, "density_g_per_cm3": 3.08, "volume_Å3_per_atom": 29.04, "magnetic_order": "ferromagnetic", "kind_of_order_is_decided_in_this_method": false, "net_moment_μB_per_formula_unit": 9.0, "formation_energy_with_spin_orbit_eV_per_atom": -1.263, "band_gap_with_spin_orbit_eV": 0.0, "states_at_fermi_level_with_spin_orbit_per_eV_per_atom": 0.67, "dimensions_of_bonding": 3, "is_polar": false, "nearest_neighbours_Å": {"Fe–Cl": 2.21, "Sn–Cl": 2.9, "Cs–Cl": 3.29}, "neighbours": {"Cs": "10 Cl (2 at 3.29, 4 at 3.63 and 4 at 3.94 Å) [4 more Cl at 4.49 Å]", "Fe": "4 Cl (1 at 2.21, 1 at 2.26 and 2 at 2.27 Å) [FeCl₄ tetrahedron, angles 104 to 113°]", "Sn": "6 Cl (4 at 2.90 and 2 at 2.95 Å)", "Cl1": "1 Fe at 2.21 Å and 1 Cs at 3.29 Å", "Cl2": "1 Fe at 2.26 Å, 1 Sn at 2.95 Å (Fe–Cl–Sn 112°) and 2 Cs at 3.94 Å", "Cl3": "1 Fe at 2.27 Å, 1 Sn at 2.90 Å (Fe–Cl–Sn 114°) and 1 Cs at 3.63 Å"}, "lowest_mixture_of_other_formulas": [{"formula": "FeCl2", "space_group": "C2/m", "share_of_atoms": 0.5, "formation_energy_eV_per_atom": -1.217, "structure_is_from": "the Materials Project"}, {"formula": "Cs2SnCl6", "space_group": "Fm-3m", "share_of_atoms": 0.375, "formation_energy_eV_per_atom": -1.808, "structure_is_from": "the Materials Project"}, {"formula": "SnCl2", "space_group": "Pnma", "share_of_atoms": 0.125, "formation_energy_eV_per_atom": -1.144, "structure_is_from": "the Materials Project"}], "energy_above_that_mixture_meV_per_atom": 163}, "notes_on_the_results": {"notes": ["Through its 4 Cl, Fe shares corners with 3 Sn. Through its 6 Cl, Sn shares corners with 6 Fe. That count leaves out Cs.", "The magnetic order is undecided, since the lowest states are too close to rank with confidence.", "Occupations of the d shells' natural orbitals, out of 1 for each spin, with U = 2.5 eV on Fe: Fe, majority 1.00 × 4, 0.99 and minority 0.60, 0.16, 0.15, 0.12, 0.08.", "The electrons with a U may settle in several states, and this is the lowest that a search found in this cell.", "Its Fermi level lies about 0.2 eV above a gap of about 1.0 eV, with 1 electron between them for every 12 atoms, and about 0.1 eV below a gap of about 1.4 eV, with 1 hole between them for every 12 atoms.", "The crystal comes out as a metal with its U, which suits insulators: a U favours moments, and an order of charges or orbitals that would open a gap can be missed."]}, "run_times": {"relaxation_and_ground_state": ["The learned potential PET-OMat, first guess at the structure, which DFT may not use (12 atoms): 8 s on 4 vCPUs (AMD EPYC).", "r²SCAN+U+rVV10 single point, 6 runs (12 atoms): from 15 s (18 k-points, spin-polarised, light settings) to 38 s (30 k-points, spin-polarised) on 4 vCPUs (Intel Xeon), summing to 2.8 min.", "r²SCAN+U+rVV10 single point, 16 runs (spin-polarised, light settings): from 9 s to 46 s (both of those: 24 atoms, 36 k-points) on 16 vCPUs, summing to 5.4 min.", "r²SCAN+U+rVV10 search for the lowest filling of the orbitals, 2 runs (12 atoms, spin-polarised, light settings): 67 s (12 k-points) and 11 min (9 k-points) on 4 vCPUs (Intel Xeon).", "r²SCAN+U+rVV10 relaxation, 4 runs (spin-polarised): from 38 s (12 atoms, 245 k-points, 2 steps) to 70 s (12 atoms, 100 k-points, 8 steps) on 16 vCPUs, summing to 3.3 min.", "r²SCAN+U+rVV10 single point with band energies, 2 runs (12 atoms, 288 k-points, spin-polarised): 16 s (bands at 68 k-points) and 22 s (bands at 216 k-points) on 16 vCPUs (AMD EPYC).", "r²SCAN+U+rVV10 single point with density of states (12 atoms, 60 k-points, 480-point k-mesh for the density of states, spin-polarised): 29 s on 16 vCPUs (AMD EPYC).", "r²SCAN+U+rVV10+SOC single point with density of states (12 atoms, 60 k-points, 480-point k-mesh for the density of states): 7.4 min on 16 vCPUs (Intel Xeon).", "Together these used 5.6 vCPU-hours."]}}